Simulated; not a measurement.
{"formula": "BaPr2ZnO5", "space_group": "I4/mcm", "property": "effective masses", "method": {"name": "r²SCAN without spin–orbit coupling or phonons, as the bare bands' conductivity masses, averaged over each edge's carriers at 300 K", "program": "Our DFT code and BoltzTraP2 26.3.1", "known_error": "We have no test with 4f electrons in the core, and in our tests against HSE06 with spin–orbit coupling, r²SCAN's mean masses were 8% off for the electrons of 12 semiconductors and 13% off for the holes of nine, which were mostly too light."}, "notes": ["A carrier's mass is the harmonic mean over directions.", "The distance to the next band is the least at one k-point, among the states within 0.1 eV of the edge.", "Real 4f levels, which are left out, can lie within the gap, and then take the place of a band edge.", "Coordinates of k are in the reciprocal axes of the conventional cell.", "The remaining notes are on the crystal's structure and ground state.", "Pr is calculated as trivalent, with its 4f electrons held in the core, so their moment and levels are left out. Its PAW file is pslibrary's, regenerated with an added f projector that was set by agreement with VASP.", "Pr's filled 4f level can really lie above the anions' bands, and narrow the gap greatly.", "The gap in r²SCAN is usually too narrow, unless a real 4f level lies inside it."], "values": {"electron_mass_mₑ": 0.76, "electron_masses_by_direction_mₑ": {"in the ab plane": 0.59, "along c": 1.8}, "electron_density_of_states_mass_mₑ": 0.85, "effective_density_of_conduction_states_at_300_K_per_cm3": 2e+19, "conduction_bottom_at": "zone-boundary point k = (0, 0, 1)", "distance_to_the_next_conduction_band_eV": 0.91, "hole_mass_mₑ": 1.5, "hole_masses_by_direction_mₑ": {"in the ab plane": 1.5, "along c": 1.5}, "hole_density_of_states_mass_mₑ": 2.5, "effective_density_of_valence_states_at_300_K_per_cm3": 1e+20, "valence_top_at": "Γ", "distance_to_the_next_valence_band_eV": 0.0}, "structure": {"cell": {"a": 6.831, "c": 11.589}, "sites": [["Ba", "4a", 0, 0, 0.25], ["Pr", "8h", 0.1724, 0.6724, 0], ["Zn", "4b", 0, 0.5, 0.25], ["O", "4c", 0, 0, 0], ["O", "16l", 0.144, 0.644, 0.3677]], "relaxed_in": "r²SCAN", "starting_structure": "a calculated one from the Open Quantum Materials Database"}, "ground_state": {"method": "r²SCAN", "program": "our DFT code", "energy_above_hull_meV_per_atom": 0, "magnetic_order_without_4f_moments": "none"}, "notes_on_the_results": {"notes": ["Two bands meet at the valence top."]}, "run_times": {"this_property": ["Our DFT code, r²SCAN single point with band energies, 2 runs (18 atoms, 32 k-points): 10 s (bands at 7 k-points) and 17 s (bands at 27 k-points) on 4 vCPUs (AMD EPYC).", "Our DFT code, r²SCAN single point with band energies, 4 runs (18 atoms, 32 k-points): from 17 s (bands at 160 k-points) to 31 s (bands at 320 k-points) on 16 vCPUs (AMD EPYC), summing to 95 s.", "BoltzTraP2, band interpolation and Boltzmann transport (18 atoms, 5 bands, 368 irreducible k-points): 9 s on 4 vCPUs (AMD EPYC).", "Together these used 28 vCPU-minutes."]}}